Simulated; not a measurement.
{"fragment": "CH3CH", "formula": "C2H4", "face": "Rh(111)", "about": "Part of a network of reactions for the thermal atomic layer deposition of Rh on itself. The slab was cut from the crystal at rev-vdW-DF2's lattice (a = 3.811 Å), and is 6.6 Å thick, with its lowest 50% of atoms held. In rev-vdW-DF2's tests of this slab with Cl, CO and an adatom, a finer k-mesh than the energies' moved an energy of adsorption by up to 0.01 eV (0.6%), a wider cell (where the site was the same) by 0.04 eV (2.1%), and more held layers by 0.06 eV (3.0%), where the percentages are of those energies' mean size. The clean slab has no moment in rev-vdW-DF2, but r²SCAN+rVV10 has a magnetic state that is 3 meV an atom lower, which isn't used.", "method": "Plane-wave PAW DFT. rev-vdW-DF2 made the structures and vibrations, from starts that learned potentials proposed, and r²SCAN+rVV10, optB88-vdW and RPBE are single points on those structures. optB88-vdW is close kin to rev-vdW-DF2, so their agreement shows little, and RPBE has no dispersion, so it binds large fragments too weakly. A star marks what is adsorbed. Each fragment is alone in its cell on a clean face, where a film that grows is crowded and rough. Energies are electronic, with no zero-point energy unless they say so. The slab is Rh64, with its lowest 32 atoms held, in a cell of 1.01 nm² by 22.5 Å, with a dipole correction. Its k-mesh is 2×2 shifted for structures and 3×3 shifted for energies, which are extrapolated from a Gaussian smearing of 0.2 eV. Each energy had a search for lower electronic states. rev-vdW-DF2's also tested for a magnet, and the other methods have spin only where it found one. Free molecules and solids were relaxed in rev-vdW-DF2 too, in cells and meshes of their own, and each method has one cutoff for them and the slab. Atoms count as bonded within 1.22 times the sum of their covalent radii plus 0.1 Å, and hollows of different stacking aren't told apart. Wavenumbers are with the slab held still, so by the reduced mass the stretch of a bond to one of its atoms is too low, by up to about half where that atom is much the lighter.", "search": "The learned potential PET-MAD relaxed 40 starts, which were made by docking it at random sites. It then tried 16 changes to the lowest. Another learned potential relaxed 96 more starts. DFT relaxed 4 of the proposed structures.", "known_errors": ["Against 9 binding energies of H, O and small molecules on Ru, Rh and Ir, derived from measurements, the mean absolute error was 0.33 eV (29% of the mean size) in rev-vdW-DF2, 0.49 (43%) in r²SCAN+rVV10, 0.33 (29%) in optB88-vdW and 0.29 (25%) in RPBE. In rev-vdW-DF2, all of them were too strong. RPBE's error is mostly that of NH₃ and two alkanes, which it binds too weakly or not at all. In rev-vdW-DF2, 7 differences between them of over 0.2 eV (0.61 on average) were 25% off, and 100% had the right sign. So rev-vdW-DF2 missed our pass mark (0.2 eV and 25%, with differences under 50% off and 85% right in sign). Trends between faces are barely tested. No measured case had a halogen, a precursor or a large ligand, or was on Mo or a compound.", "A random 75 early fragments were searched again, about three times as hard and from another seed. In rev-vdW-DF2 that found a state over 0.1 eV lower (3% of a mean formation energy) in 6 of them, by at most 0.8 eV. The larger ones among them had had about 50 to 65 starts on PET-MAD, where later ones have 112."], "first_starts_that_became_something_else_on_PET-MAD": {"CH3C* + H*": 1}, "formation_energy_eV": {"reaction": "2 CH4(g) → CH3CH* + 2 H2(g)", "rev-vdW-DF2": 1.1, "r²SCAN+rVV10": 1.12, "optB88-vdW": 1.18, "RPBE": 1.91, "range": "0.81 eV, 61% of their mean size (0.08 eV without RPBE)", "signs": "agree"}, "in_rev-vdW-DF2": {"bonded": "C to 3 Rh; H to 1 Rh", "bonds_to_the_slab_Å": {"C1–Rh(s)": [2.02, 2.02, 2.18], "H2–Rh(s)": [1.72]}, "own_bonds_Å": {"C1–H2": 1.25, "C1–C3": 1.51, "C3–H4": 1.1, "C3–H5": 1.1, "C3–H6": 1.1}, "bader_charge_e": -0.17, "bader_charges_e": {"C1": -0.3, "H2": -0.0, "C3": 0.04, "H4": 0.03, "H5": 0.03, "H6": 0.03}, "work_function_eV": {"clean": 5.43, "with_it": 4.92}, "d_band_centre_of_the_bonded_atoms_when_clean_eV": -1.77, "largest_move_of_a_slab_atom_Å": 0.1, "wavenumbers_cm-1": "110 124 177 278 348 436 553 955 962 1017 1330 1403 1405 1426 1775 2913 2970 3006", "structure_Å": "C1 0.00 0.00 1.45; H2 -1.06 0.61 1.73; C3 0.46 -0.27 2.87; H4 -0.29 -0.87 3.41; H5 0.61 0.68 3.41; H6 1.41 -0.82 2.86; Rh(s) -0.09 -1.50 0.10; Rh(s) -1.47 0.85 0.07; Rh(s) 1.26 0.83 0.10"}, "doubts": ["Some of these results are doubtful; see the notes after them."], "notes_on_the_results": {"doubts": ["In DFT 3 of its 4 starts didn't stay whole, and the lowest of those became CH3C* + H*, so this minimum may be a high and short-lived one, whose energy is no guide to how strongly the face binds it."]}, "run_times": ["a search for a fragment's poses with the learned potential PET-MAD (70 atoms): 148 s on 16 vCPUs (AMD EPYC).", "relaxations with a learned potential, and not DFT (70 atoms): 11 s on one shared H100.", "rev-vdW-DF2 relaxation of a slab, 5 runs (64 to 70 atoms): 27 to 189 s each on 16 vCPUs (AMD EPYC).", "rev-vdW-DF2 single point on a slab, with a search for lower electronic states, 3 runs (64 to 70 atoms): 21 to 254 s each on 16 vCPUs (AMD EPYC).", "r²SCAN+rVV10 single point on a slab, with a search for lower electronic states, 2 runs (64 to 70 atoms): 103 to 163 s each on 16 vCPUs (AMD EPYC).", "optB88-vdW single point on a slab, with a search for lower electronic states, 2 runs (64 to 70 atoms): 43 to 46 s each on 16 vCPUs (AMD EPYC).", "RPBE single point on a slab, with a search for lower electronic states, 2 runs (64 to 70 atoms): 26 to 43 s each on 16 vCPUs (AMD EPYC).", "rev-vdW-DF2 force constants of an adsorbate by finite differences in the DFT code (70 atoms): 380 s on 16 vCPUs (AMD EPYC)."]}